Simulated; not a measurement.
{"formula": "Ag2CO3", "space_group": "C2/c", "property": "orbital make-up of the electronic states", "method": {"name": "r²SCAN+rVV10, with Löwdin's projections of the states", "program": "our DFT code", "known_error": "In our tests on 61 crystals, our DFT code and VASP agreed within 0.05 eV on a centre and 1 point on a share nine times in ten, but another choice of orbitals often changes a share by 10 to 60% of itself, and typically moves a centre by 0.1 eV, or by 0.3 for an early metal's d and 0.7 for a metal's p."}, "notes": ["Our DFT code projects the states on free atoms' orbitals, made orthogonal by Löwdin's method, and our own script averages over energy, so counts and shares are approximate.", "A shell's centre is the mean energy of the middle 80% of its filled states, over all its element's atoms, and its marks are the means around their 10% and 90% points. Its count includes its share of the bonds, so a formally empty shell has one too.", "What a shell has below the lowest energy that is counted, as in the 2s bands of N, O and F, is left out, so its count can be short.", "Energies are from the valence-band top, and states are counted down to −12 eV. A shell may have gaps between its marks, so its centre is a mean and needn't be a level. Weight in a distant band can pull a mark far out, and the centre too.", "The shares of the highest filled and the lowest empty state are means over any states that are degenerate with them. Those within 0.3 eV can differ, since a flatter band nearby can outweigh that state.", "The remaining notes are on the crystal's structure and ground state.", "r²SCAN+rVV10 puts Cu's and Ag's filled d levels too high, so such a compound's gap is typically 0.8 to 1.5 eV too narrow, and can close."], "caution": "Some of these results are doubtful; see the notes after them.", "values": {"filled_shells": {"Ag 4d": {"electrons_per_atom": 9.9, "centre_eV": -2.83, "lower_mark_eV": -4.4, "upper_mark_eV": -1.5}, "C 2p": {"electrons_per_atom": 1.4, "centre_eV": -7.6, "lower_mark_eV": -8.5, "upper_mark_eV": -5.2}, "O 2p": {"electrons_per_atom": 4.8, "centre_eV": -4.88, "lower_mark_eV": -9.0, "upper_mark_eV": -1.5}}, "shares_within_0.3_eV_of_the_valence_band_top_percent": {"O 2p": 52, "Ag 4d": 45, "the rest": 3}, "shares_within_0.3_eV_of_the_conduction_band_bottom_percent": {"Ag 4d": 16, "O 2p": 7, "the rest": 76}, "shares_of_the_highest_filled_state_percent": {"O 2p": 53, "Ag 4d": 44, "the rest": 2}, "shares_of_the_lowest_empty_state_percent": {"Ag 4d": 19, "O 2p": 6, "the rest": 76}}, "structure": {"cell": {"a": 8.411, "b": 5.643, "c": 6.33, "beta": 100.13}, "sites": [["Ag", "8f", 0.1642, 0.0366, 0.4438], ["C", "4e", 0, 0.5168, 0.25], ["O", "4e", 0, 0.2879, 0.25], ["O", "8f", 0.1277, 0.3697, 0.8346]], "relaxed_in": "r²SCAN+rVV10", "starting_structure": "a calculated one from the Alexandria database"}, "ground_state": {"method": "r²SCAN+rVV10", "program": "our DFT code", "energy_above_hull_meV_per_atom": 27, "magnetic_order": "none"}, "notes_on_the_results": {"notes": ["The rest of the states lies in shells that aren't named, such as most elements' outer s, or in no orbital, as between the atoms. At the conduction-band bottom it is so large that the named shells are a poor description. Most metals' empty p shells aren't projected on, so their neighbours' counts and shares take in part of that weight.", "The remaining notes are on the crystal's structure and ground state.", "The crystal's strongest bonds, judged by their lengths, formed layers before its relaxation, and now form a three-dimensional network.", "The crystal lies 27 meV per atom above another structure of this formula, a measured one (COD 1007035) in space group P2_1/m."]}, "run_times": {"this_property": ["Our DFT code, r²SCAN+rVV10 single point with density of states (12 atoms, 245 k-points, 1,296-point k-mesh for the density of states): 18 s on 16 vCPUs (AMD EPYC)."]}}